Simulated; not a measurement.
{"formula": "TlCl", "space_group": "Pm-3m", "property": "relaxed structure and ground state", "method": {"name": "vdW-DF-cx", "program": "VASP 6.6.1", "in_general": "The crystal is relaxed with density functional theory in VASP, a plane-wave PAW code, using vdW-DF-cx, a nonlocal van der Waals functional, with spin. DFT starts from a learned potential's guess (PET-MAD or PET-OMat) where that lies near the starting structure, and from the starting structure too where the guess goes far. A few collinear magnetic orders are tried wherever a moment survives, and the relaxation keeps the starting symmetry unless such an order lowers it. All this is at 0 K, for perfectly ordered crystals, without zero-point energy, spin–orbit coupling or a Hubbard U. VASP gives the energies, forces and stresses, and our own optimiser moves the atoms and the cell, with the stress corrected for the finite cutoff.", "caveats": ["Spin–orbit coupling, which is left out, may narrow this gap. In our tests on 202 insulators with thallium, pooled over methods from PBE and r²SCAN to hybrids and G₀W₀, it took 0.15 eV off the gap in the median, and up to 1.0."]}, "structure": {"cell": {"a": 3.785}, "sites": [["Tl", "1a", 0, 0, 0], ["Cl", "1b", 0.5, 0.5, 0.5]], "relaxed_in": "vdW-DF-cx", "starting_structure": "a measured one from the Crystallography Open Database", "before_relaxation": {"space_group": "Pm-3m", "cell": {"a": 3.834}, "sites": [["Tl", "1a", 0, 0, 0], ["Cl", "1b", 0.5, 0.5, 0.5]]}}, "values": {"volume_Å3_per_atom": 27.11, "density_g_per_cm3": 7.35, "formation_energy_eV_per_atom": -1.078, "band_gap_eV": 1.95, "least_direct_gap_eV": 1.95, "magnetic_order": "none"}, "measured": ["Measured at an unlisted temperature: a = 3.834 Å (Wyckoff, Crystal Structures, volume 1, 1963; COD 9008794). That cell is probably in the old kX units, and so may be 0.2% too short. The relaxed volume is 3.8% smaller."], "notes_on_the_results": {"notes": ["Relaxed TlCl: space group Pm-3m, 2 atoms in the primitive cell, 27.11 Å³ per atom, 7.35 g/cm³", "Neighbours: Tl has 8 Cl at 3.28 Å and 6 Tl at 3.78 Å [TlCl₈ cube]. Cl has 8 Tl at 3.28 Å.", "Formation energy: −1.078 eV per atom, from hcp Tl (space group P6_3/mmc) and Cl₂ molecules.", "Magnetism: no moments survive from a start with parallel spins.", "Band gap (vdW-DF-cx): 1.95 eV, direct, at X. Spin–orbit coupling, which is left out, may narrow this gap. In our tests on 202 insulators with thallium, pooled over methods from PBE and r²SCAN to hybrids and G₀W₀, it took 0.15 eV off the gap in the median, and up to 1.0."]}, "run_times": {"this_calculation": ["The learned potential PET-MAD, first guess at the structure, which DFT may not use (2 atoms): 14 s on 4 vCPUs (AMD EPYC).", "VASP, vdW-DF-cx single point (2 atoms, 5×5×5 k-mesh, spin-polarised, light settings): 10 s on 16 vCPUs (AMD EPYC).", "The learned potential PET-OMat, finite-difference Hessian to precondition DFT's relaxation, 2 runs (2 atoms): 9 to 11 s each on 4 vCPUs (AMD EPYC).", "VASP, vdW-DF-cx relaxation, 2 runs (2 atoms): 31 s (500 k-points, 3 steps) and 69 s (5×5×5 k-mesh, 4 steps) on 16 vCPUs (AMD EPYC).", "VASP, vdW-DF-cx single point with band energies (2 atoms, 256 k-points, bands at 89 k-points): 22 s on 16 vCPUs (AMD EPYC).", "Together these used 37 vCPU-minutes."]}}